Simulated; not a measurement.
{"formula": "AgCuIn2Sn2S8", "space_group": "Imm2", "property": "phonon spectrum", "method": {"name": "harmonic phonons by finite displacements in r²SCAN", "program": "The DFT code for the forces and phonopy 4.13 for the interpolation, with our own scripts for the force constants and sums", "known_error": "In our tests of r²SCAN on insulators without moments, the highest optical frequency at Γ, without any longitudinal shift, was typically 1.3% from the measured one (91 crystals) and the entropy at 298 K 1.2% (62), with nine in ten within about 6 and 4%, but one soft polar mode was 30% too low."}, "notes": ["The force constants are from frozen waves at 5 distinct wavevectors, on a superlattice that is at least 15 Å across.", "The LO–TO splitting is from Born charges and ε∞ found by perturbation theory with r²SCAN.", "The sums over the modes are given whether or not the crystal survives to each temperature, and leave out anharmonicity and thermal expansion.", "An instability between the calculated wavevectors could be missed, as could a weak one to a uniform strain.", "The Debye temperature is that of a Debye spectrum with the same mean frequency, and can lie far from the usual one, which rests on the sound waves.", "The dispersion's lines are in the reciprocal axes of the conventional cell, and run from Γ up to the wave that doubles the primitive cell. A point with * is interpolated, which is least sure for the lowest branches, and can make a real mode imaginary. At ζ = 0 the longitudinal modes have their shift for that direction.", "Wavevectors q are in the reciprocal axes of the conventional cell.", "The values leave out spin–orbit coupling.", "The remaining notes are on the crystal's structure and ground state.", "r²SCAN puts Cu's and Ag's filled d levels too high, so such a compound's gap is typically 0.6 to 1.1 eV too narrow, and can close."], "structure": {"cell": {"a": 7.56, "b": 7.547, "c": 10.67}, "sites": [["Ag", "2a", 0, 0, 0], ["Cu", "2b", 0, 0.5, 0.2332], ["In", "4d", 0, 0.2488, 0.6172], ["Sn", "4c", 0.25, 0, 0.3679], ["S", "4c", 0.2437, 0, 0.6101], ["S", "4c", 0.267, 0, 0.1305], ["S", "4d", 0, 0.2427, 0.3669], ["S", "4d", 0, 0.2672, 0.8636]], "relaxed_in": "r²SCAN", "starting_structure": "a calculated one from the Materials Project"}, "values": {"has_imaginary_modes": false, "highest_frequency_cm-1": 372, "optical_frequencies_at_gamma_cm-1": [54, 58, 61, 64, 71, 72, 78, 86, 91, 92, 99, 144, 154, 164, 184, 187, 189, 198, 204, 204, 215, 228, 228, 232, 234, 241, 244, 249, 254, 287, 287, 289, 291, 292, 322, 325, 330, 334, 372], "frequencies_at_zone_boundary_cm-1": {"q = (1/2, 0, 1/2)": [37, 41, 52, 54, 60, 67, 78, 81, 82, 85, 95, 98, 117, 127, 134, 138, 140, 175, 189, 198, 206, 215, 221, 222, 229, 229, 241, 248, 255, 265, 270, 274, 275, 275, 284, 286, 306, 317, 317, 324, 348, 363], "q = (0, 1/2, 1/2)": [38, 40, 54, 58, 61, 66, 72, 77, 82, 84, 87, 103, 119, 120, 134, 143, 149, 176, 194, 202, 205, 212, 223, 223, 226, 232, 235, 246, 256, 265, 267, 268, 270, 280, 284, 287, 297, 321, 322, 331, 341, 366], "q = (0, 0, 1)": [40, 52, 58, 67, 69, 77, 78, 81, 82, 90, 98, 106, 110, 118, 125, 131, 154, 162, 188, 202, 207, 219, 226, 226, 234, 235, 244, 258, 261, 262, 267, 268, 273, 282, 284, 291, 296, 317, 317, 330, 336, 362], "q = (1/2, 1/2, 0)": [46, 47, 59, 64, 69, 76, 79, 81, 82, 90, 103, 106, 114, 118, 124, 126, 157, 158, 194, 196, 213, 215, 225, 227, 230, 231, 249, 260, 263, 264, 266, 267, 277, 279, 284, 287, 306, 309, 321, 322, 340, 361]}, "dispersion_cm-1": {"(ζ, 0, 0)": {"ζ = 0": [0, 0, 0, 54, 58, 61, 64, 71, 72, 79, 86, 91, 92, 100, 144, 154, 165, 184, 187, 189, 198, 204, 204, 227, 228, 232, 234, 241, 243, 249, 253, 273, 287, 287, 289, 291, 301, 322, 325, 330, 338, 372], "ζ = 1/2*": [33, 52, 53, 58, 64, 67, 75, 76, 80, 87, 99, 101, 104, 114, 133, 139, 152, 173, 191, 202, 208, 211, 220, 222, 228, 228, 241, 252, 254, 265, 269, 275, 277, 278, 284, 291, 303, 316, 317, 326, 344, 364], "ζ = 1": [40, 52, 58, 67, 69, 77, 78, 81, 82, 90, 98, 106, 110, 118, 125, 131, 154, 162, 188, 202, 207, 219, 226, 226, 234, 235, 244, 258, 261, 262, 267, 268, 273, 282, 284, 291, 296, 317, 317, 330, 336, 362]}, "(0, ζ, 0)": {"ζ = 0": [0, 0, 0, 54, 58, 61, 64, 71, 72, 78, 86, 91, 92, 99, 150, 154, 164, 184, 187, 189, 198, 204, 204, 215, 227, 231, 232, 241, 244, 249, 254, 262, 287, 287, 291, 292, 298, 325, 328, 330, 334, 372], "ζ = 1/2*": [36, 47, 57, 60, 65, 67, 70, 81, 81, 87, 88, 94, 102, 116, 138, 148, 149, 175, 199, 202, 207, 213, 213, 223, 230, 231, 241, 247, 254, 262, 267, 270, 272, 281, 285, 288, 295, 321, 327, 331, 336, 366], "ζ = 1": [40, 52, 58, 67, 69, 77, 78, 81, 82, 90, 98, 106, 110, 118, 125, 131, 154, 162, 188, 202, 207, 219, 226, 226, 234, 235, 244, 258, 261, 262, 267, 268, 273, 282, 284, 291, 296, 317, 317, 330, 336, 362]}, "(0, 0, ζ)": {"ζ = 0": [0, 0, 0, 54, 58, 61, 64, 71, 72, 78, 86, 91, 92, 99, 144, 158, 164, 184, 187, 189, 199, 204, 204, 215, 228, 232, 234, 241, 244, 249, 254, 261, 287, 289, 290, 292, 301, 322, 326, 334, 334, 372], "ζ = 1/2*": [35, 42, 54, 61, 64, 66, 69, 76, 82, 83, 85, 90, 101, 105, 137, 155, 156, 184, 187, 197, 202, 207, 217, 223, 228, 233, 241, 243, 249, 259, 260, 265, 282, 285, 286, 290, 296, 320, 323, 333, 333, 368], "ζ = 1": [40, 52, 58, 67, 69, 77, 78, 81, 82, 90, 98, 106, 110, 118, 125, 131, 154, 162, 188, 202, 207, 219, 226, 226, 234, 235, 244, 258, 261, 262, 267, 268, 273, 282, 284, 291, 296, 317, 317, 330, 336, 362]}}, "density_of_states": {"bin_width_cm-1": 20, "percent_of_modes": [0, 2, 7, 11, 8, 6, 3, 4, 2, 4, 8, 9, 7, 10, 8, 3, 6, 1, 2]}, "mean_frequency_cm-1": 191, "mean_frequency_by_element_cm-1": {"Ag": 86, "Cu": 88, "In": 119, "Sn": 132, "S": 250}, "debye_temperature_of_the_mean_frequency_K": 367, "widest_gap_cm-1": 13, "branch_groups": [{"branches": 41, "range_cm-1": [0, 348], "kinetic_energy_percent": {"S": 56, "In": 15, "Sn": 15}}, {"branches": 1, "range_cm-1": [361, 372], "kinetic_energy_percent": {"S": 96}}], "zero_point_energy_meV_per_atom": 35.5, "vibrational_free_energy_meV_per_atom": {"50 K": 35, "100 K": 31, "200 K": 13, "298 K": -16, "600 K": -146, "1000 K": -376}, "vibrational_entropy_J_per_K_mol_atoms": {"50 K": 4.0, "100 K": 11.1, "200 K": 23.5, "298 K": 32.2, "600 K": 48.9, "1000 K": 61.5}, "isochoric_heat_capacity_J_per_K_mol_atoms": {"50 K": 6.8, "100 K": 14.1, "200 K": 20.8, "298 K": 22.9, "600 K": 24.4, "1000 K": 24.7}, "isochoric_specific_heat_at_298_K_J_per_g_K": 0.358, "mean_on_site_force_constant_N_per_m": {"Ag": 64, "Cu": 34, "In": 127, "Sn": 161, "S": 126}, "rms_displacement_along_one_axis_at_298_K_Å": {"Ag": 0.128, "Cu": 0.145, "In": 0.104, "Sn": 0.095, "S": 0.093}, "rms_displacement_along_one_axis_at_0_K_Å": {"Ag": 0.047, "Cu": 0.058, "In": 0.041, "Sn": 0.038, "S": 0.05}, "rms_displacement_by_axis_at_298_K_Å": {"Ag": {"a": 0.117, "b": 0.14, "c": 0.127}, "Cu": {"a": 0.116, "b": 0.175, "c": 0.137}, "In": {"a": 0.108, "b": 0.097, "c": 0.106}, "Sn": {"a": 0.087, "b": 0.104, "c": 0.092}, "S": {"a": 0.091, "b": 0.095, "c": 0.093}}}, "ground_state": {"method": "r²SCAN", "program": "dft", "energy_above_hull_meV_per_atom": 9, "magnetic_order": "none"}, "notes_on_the_results": {"notes": ["The optical frequencies at Γ are without the shift of the longitudinal modes, which takes none above the highest.", "The zone's boundary is listed only where a wave doubles the cell. The softest mode there has 38% of its kinetic energy on In, 30% on Ag, 18% on S and 12% on Sn, and moves the atoms mostly along b. Ag moves furthest."]}, "run_times": {"this_property": ["r²SCAN single point (14 atoms, 6×6×6 k-mesh): 59 s on 4 vCPUs (AMD EPYC).", "r²SCAN single point, 115 runs: from 19 s (14 atoms, 6×6×6 k-mesh) to 75 s (28 atoms, 108 k-points) on 16 vCPUs (AMD EPYC), summing to 92 min.", "r²SCAN DFPT permittivity and Born charges with their ground state (14 atoms, 72 k-points, 6×6×6 k-mesh for the density and further k-points of its own for the field's response): 2.3 min on 16 vCPUs (AMD EPYC).", "phonopy, phonon spectrum and thermal properties from given force constants (14 atoms): 10 s on 4 vCPUs (Intel Xeon).", "phonopy, phonon density of states from given force constants (14 atoms): 4 s on 4 vCPUs (Intel Xeon).", "phonopy, phonon dispersion from given force constants (14 atoms): 2 s on 4 vCPUs (Intel Xeon).", "Together these used 25 vCPU-hours."]}}